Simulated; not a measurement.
{"formula": "PbPtF6", "space_group": "R-3m", "property": "band gap", "method": {"name": "HSE06, without phonons or spin–orbit coupling, but for the values that name the coupling", "program": "dft", "known_error": "We have no test on such crystals, and in our tests on nine compounds of Pd, Pt or Ir without moments, none an oxide, fluoride or chloride, HSE06 missed the measured gap by 0.3 eV on average, either way."}, "notes": ["If this gap lies between the filled and the empty d levels of Pt, excitations within that shell can absorb light far below it.", "HSE06's band edges were sought on its k-mesh, at points where the ground state's bands lie at or near their edges, and where its own levels pointed to a narrower gap. So a place that symmetry doesn't fix is usually taken from those bands, and is only rough.", "The change that spin–orbit coupling makes to the gap is from HSE06 made self-consistent with it.", "In our tests on five halides of Tl or Pb, HSE06's gap with the coupling was 0.4 to 1.0 eV narrower than the measured one.", "Coordinates of k are in the reciprocal axes of the conventional cell.", "The remaining notes are on the crystal's structure and ground state.", "A real form can lie above another if it is made at high pressure or temperature. DFT can also misrank two forms, as r²SCAN puts rutile above anatase, and hcp Co above bcc."], "caution": "The crystal's structure or ground state is in some doubt; see the notes after the results.", "structure": {"cell": {"a": 7.294, "c": 7.094}, "sites": [["Pb", "3a", 0, 0, 0], ["Pt", "3b", 0, 0, 0.5], ["F", "18h", 0.1184, 0.8816, 0.6743]], "relaxed_in": "r²SCAN", "starting_structure": "a calculated one from the Materials Project"}, "values": {"band_gap_eV": 3.85, "gap_type": "indirect", "valence_top_at": "near k = (0.04, 0, 0.94)", "conduction_bottom_at": "zone-boundary point k = (0, 1, 0.5)", "least_direct_gap_eV": 4.34, "least_direct_gap_at": "zone-boundary point k = (0, 1, 0.5)", "band_gap_with_spin_orbit_eV": 3.6, "least_direct_gap_with_spin_orbit_eV": 3.87}, "ground_state": {"method": "r²SCAN", "program": "dft", "energy_above_hull_meV_per_atom": 9, "band_gap_eV": 2.43, "band_gap_with_spin_orbit_eV": 2.12, "magnetic_order": "none"}, "notes_on_the_results": {"notes": ["The remaining notes are on the crystal's structure and ground state.", "The crystal lies 9 meV per atom above another structure of this formula, one from our own calculations in space group R-3."]}, "run_times": {"this_property": ["HSE06 single point with band energies, 2 runs (8 atoms): 10 s (54 k-points, bands at 2 k-points) and 15 s (5×5×5 k-mesh, bands at 4 k-points) on 16 vCPUs (AMD EPYC).", "HSE06+SOC single point with band energies (8 atoms, 54 k-points, bands at 2 k-points): 55 s on 16 vCPUs (AMD EPYC).", "Together these used 21 vCPU-minutes."]}}